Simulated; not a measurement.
{"fragment": "SiCl2F", "formula": "SiCl2F", "face": "C54-TiSi₂(131)", "about": "Part of a network of reactions for the thermal atomic layer deposition of TiSi2 on itself. The slab was cut from the crystal at rev-vdW-DF2's lattice (a = 4.805, b = 8.267, c = 8.541 Å), and is 7.5 Å thick, with its lowest 50% of atoms held and Si and Ti outermost. In rev-vdW-DF2 its surface energy is 10% above that of the lowest face that was tried, (111), at chemical potentials midway between those of the film's equilibria with its two neighbouring solids. In rev-vdW-DF2's tests of this slab with Cl, CO and an adatom, a finer k-mesh than the energies' moved an energy of adsorption by up to 0.01 eV (0.8%), a wider cell (where the site was the same) by 0.008 eV (0.5%), and more held layers by 0.01 eV (0.7%), where the percentages are of those energies' mean size. By rev-vdW-DF2's static energies this ending would take up more Si even at the film's Si-poor limit, so a lone fragment here binds to a face that would probably be partly covered. The film is taken to be this form of the crystal, though it may grow in another, or be amorphous.", "method": "Plane-wave PAW DFT. rev-vdW-DF2 made the structures and vibrations, from starts that learned potentials proposed, and r²SCAN+rVV10, optB88-vdW and RPBE are single points on those structures. optB88-vdW is close kin to rev-vdW-DF2, so their agreement shows little, and RPBE has no dispersion, so it binds large fragments too weakly. A star marks what is adsorbed. Each fragment is alone in its cell on a clean face, where a film that grows is crowded and rough. Energies are electronic, with no zero-point energy unless they say so. The slab is Ti24Si48, with its lowest 36 atoms held, in a cell of 1.11 nm² by 25 Å, with a dipole correction. Its k-mesh is 2×2 shifted for structures and 3×3 shifted for energies, which are extrapolated from a Gaussian smearing of 0.2 eV. Each energy had a search for lower electronic states. rev-vdW-DF2's also tested for a magnet, and the other methods have spin only where it found one. Free molecules and solids were relaxed in rev-vdW-DF2 too, in cells and meshes of their own, and each method has one cutoff for them and the slab. Atoms count as bonded within 1.22 times the sum of their covalent radii plus 0.1 Å, and hollows of different stacking aren't told apart. Wavenumbers are with the slab held still, so by the reduced mass the stretch of a bond to one of its atoms is too low, by up to about half where that atom is much the lighter.", "search": "The learned potential PET-MAD relaxed 112 starts, which were made by docking it at random sites. It then tried 64 changes to the lowest. Another learned potential relaxed 144 more starts. DFT relaxed 5 of the proposed structures.", "known_errors": ["Against 9 binding energies of H, O and small molecules on Ru, Rh and Ir, derived from measurements, the mean absolute error was 0.33 eV (29% of the mean size) in rev-vdW-DF2, 0.49 (43%) in r²SCAN+rVV10, 0.33 (29%) in optB88-vdW and 0.29 (25%) in RPBE. In rev-vdW-DF2, all of them were too strong. RPBE's error is mostly that of NH₃ and two alkanes, which it binds too weakly or not at all. In rev-vdW-DF2, 7 differences between them of over 0.2 eV (0.61 on average) were 25% off, and 100% had the right sign. So rev-vdW-DF2 missed our pass mark (0.2 eV and 25%, with differences under 50% off and 85% right in sign). Trends between faces are barely tested. No measured case had a halogen, a precursor or a large ligand, or was on Mo or a compound.", "A random 75 early fragments were searched again, about three times as hard and from another seed. In rev-vdW-DF2 that found a state over 0.1 eV lower (3% of a mean formation energy) in 6 of them, by at most 0.8 eV. The larger ones among them had had about 50 to 65 starts on PET-MAD, where later ones have 112."], "first_starts_that_became_something_else_on_PET-MAD": {"SiClF* + Cl*": 18, "SiF* + 2 Cl*": 15, "2 Cl* + F* + Si*": 1}, "formation_energy_eV": {"reaction": "HF(g) + SiH4(g) + 2 HCl(g) → SiCl2F* + 3.5 H2(g)", "rev-vdW-DF2": -4.84, "r²SCAN+rVV10": -4.91, "optB88-vdW": -4.92, "RPBE": -3.53, "range": "1.39 eV, 31% of their mean size (0.08 eV without RPBE)", "signs": "agree"}, "in_rev-vdW-DF2": {"bonded": "Si to 2 Si and 2 Ti; Cl to 1 Ti (×2)", "bonds_to_the_slab_Å": {"Si2–Ti(s)": [2.55, 3.01], "Si2–Si(s)": [2.82, 2.91], "Cl3–Ti(s)": [2.42], "Cl4–Ti(s)": [2.53]}, "own_bonds_Å": {"F1–Si2": 1.61, "Si2–Cl3": 2.36, "Si2–Cl4": 2.33}, "bader_charge_e": -0.81, "bader_charges_e": {"F1": -0.85, "Si2": 1.38, "Cl3": -0.66, "Cl4": -0.68}, "work_function_eV": {"clean": 4.38, "with_it": 4.94}, "d_band_centre_of_the_bonded_atoms_when_clean_eV": 1.04, "largest_move_of_a_slab_atom_Å": 0.18, "wavenumbers_cm-1": "75 75 81 136 146 171 173 205 224 279 321 821", "poses_and_their_eV_above_it_on_the_structures_mesh": [["Si to 2 Si and 2 Ti; Cl to 1 Ti (×2)", 0.0], ["F to 1 Ti; Si to 2 Ti; Cl to 1 Ti", 0.22], ["Si to 2 Ti; Cl to 1 Ti", 0.38]], "structure_Å": "F1 0.00 0.00 3.16; Si2 -0.52 0.54 1.73; Cl3 -0.52 2.80 2.42; Cl4 -2.78 0.37 2.26; Si(s) -1.87 1.11 -0.78; Ti(s) 0.57 0.08 -0.53; Ti(s) -0.30 3.01 0.02; Si(s) -1.44 -1.40 -0.09; Ti(s) -3.89 -0.18 0.05"}, "doubts": ["Some of these results are doubtful; see the notes after them."], "notes_on_the_results": {"doubts": ["In DFT 1 of its 5 starts didn't stay whole, and the lowest of those became SiCl* + Cl* + F*, so this minimum may be a high and short-lived one, whose energy is no guide to how strongly the face binds it."]}, "run_times": ["a search for a fragment's poses with the learned potential PET-MAD (76 atoms): 557 s on 16 vCPUs (Intel Xeon).", "relaxations with a learned potential, and not DFT (76 atoms): 19 s on one shared H100.", "rev-vdW-DF2 relaxation of a slab, 6 runs (72 to 76 atoms): 31 to 433 s each on 16 vCPUs (AMD EPYC, Intel Xeon).", "rev-vdW-DF2 single point on a slab, with a search for lower electronic states, 3 runs (72 to 76 atoms): 14 to 344 s each on 16 vCPUs (AMD EPYC, Intel Xeon).", "r²SCAN+rVV10 single point on a slab, with a search for lower electronic states, 2 runs (72 to 76 atoms): 77 to 104 s each on 16 vCPUs (AMD EPYC).", "optB88-vdW single point on a slab, with a search for lower electronic states, 2 runs (72 to 76 atoms): 31 to 47 s each on 16 vCPUs (AMD EPYC).", "RPBE single point on a slab, with a search for lower electronic states, 2 runs (72 to 76 atoms): 33 to 40 s each on 16 vCPUs (Intel Xeon).", "rev-vdW-DF2 force constants of an adsorbate by finite differences in the DFT code (76 atoms): 381 s on 16 vCPUs (Intel Xeon)."]}